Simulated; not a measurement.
{"formula": "Ca3Pd6PtB2", "space_group": "R-3m", "property": "relaxed structure and formation energy", "method": {"name": "r²SCAN", "program": "dft", "known_error": "On alloys and other crystals with few anions or none in our tests, it missed measured formation enthalpies by 0.05 eV per atom and volumes by 1.5% on average. Its competing phases and elements may have used any of our builds. Put on one zero, their energies agreed within 0.13 meV per atom in nine of ten, but about one magnetic run in fifty ended in another state."}, "notes": ["A learned potential took the relaxation's first steps, and DFT finished it. No distortion of lower symmetry was looked for, except any that an order of spins or orbitals brings, so the crystal may be unstable against one.", "The values with spin–orbit coupling rest on a further run, with no atom moved. All the others leave it out.", "The hull is built from a list of measured and predicted phases of these elements, in the same method. Most of those were relaxed by a learned potential and then loosely by DFT, which in a few left the potential's cell as it was.", "In our tests the cohesive energies of 22 transition metals missed by 0.4 eV per atom on average, and a compound carries its elements' errors in proportion.", "The states at the Fermi level are averaged over about 0.1 eV.", "A label such as Ca1 counts that element's sites, in the structure's order.", "Our list of phases has no other structure of this formula, so none was compared."], "values": {"formation_energy_eV_per_atom": -0.694, "energy_above_hull_meV_per_atom": 28, "cohesive_energy_eV_per_atom": 4.77, "band_gap_eV": 0.0, "states_at_fermi_level_per_eV_per_atom": 0.18, "unenhanced_sommerfeld_coefficient_mJ_per_K2_per_mol_of_atoms": 0.42, "density_g_per_cm3": 8.18, "volume_Å3_per_atom": 16.5, "magnetic_order": "none", "formation_energy_with_spin_orbit_eV_per_atom": -0.686, "band_gap_with_spin_orbit_eV": 0.0, "states_at_fermi_level_with_spin_orbit_per_eV_per_atom": 0.17, "dimensions_of_bonding": 3, "is_polar": false, "nearest_neighbours_Å": {"Pd–B": 2.14, "Pd–Pt": 2.81, "Ca–Pd": 3.11, "Ca–Pt": 3.21}, "neighbours": {"Ca1": "12 Pd at 3.11 Å, 6 B at 3.17 Å and 2 Ca at 3.31 Å", "Ca2": "3 Pt at 3.21 Å, 9 Pd (3 at 3.24 and 6 at 3.31 Å) and 4 Ca at 3.31 Å", "Pd": "2 B at 2.14 and 2.18 Å (95° apart), 5 Pd (2 at 2.72, 2 at 2.77 and 1 at 2.93 Å), 1 Pt at 2.81 Å and 5 Ca (2 at 3.11, 1 at 3.24 and 2 at 3.31 Å)", "Pt": "6 Pd at 2.81 Å and 6 Ca at 3.21 Å [icosahedron]", "B": "6 Pd (3 at 2.14 and 3 at 2.18 Å) and 3 Ca at 3.17 Å"}, "lowest_mixture_of_other_formulas": [{"formula": "Ca2Pd6B", "space_group": "Fm-3m", "share_of_atoms": 0.75, "formation_energy_eV_per_atom": -0.699, "structure_is_from": "Alexandria"}, {"formula": "CaB6", "space_group": "Pm-3m", "share_of_atoms": 0.097, "formation_energy_eV_per_atom": -0.477, "structure_is_from": "the Materials Project"}, {"formula": "CaPt", "space_group": "P6_3/mmc", "share_of_atoms": 0.083, "formation_energy_eV_per_atom": -0.971, "structure_is_by_analogy": true}, {"formula": "Ca2Pt3", "space_group": "Immm", "share_of_atoms": 0.069, "formation_energy_eV_per_atom": -1.006, "structure_is_from": "Alexandria"}], "energy_above_that_mixture_meV_per_atom": 28}, "structure": {"cell": {"a": 5.489, "c": 22.764}, "sites": [["Ca", "3a", 0, 0, 0], ["Ca", "6c", 0, 0, 0.1454], ["Pd", "18h", 0.1653, 0.8347, 0.3977], ["Pt", "3b", 0, 0, 0.5], ["B", "6c", 0, 0, 0.3314]], "relaxed_in": "r²SCAN", "before_relaxation": {"source": "a calculated one from the Open Quantum Materials Database", "space_group": "R-3m", "cell": {"a": 5.528, "c": 22.945}, "sites": [["Ca", "3a", 0, 0, 0], ["Ca", "6c", 0, 0, 0.1451], ["Pd", "18h", 0.1654, 0.8346, 0.3977], ["Pt", "3b", 0, 0, 0.5], ["B", "6c", 0, 0, 0.3316]]}}, "notes_on_the_results": {"notes": ["The formation energy is relative to fcc Ca, fcc Pd (ferromagnetic in r²SCAN, unlike the real metal; the moments lower that metal by about 10 meV per Pd atom), fcc Pt and α-rhombohedral B.", "No lower state came from starting with parallel spins."]}, "run_times": {"relaxation_and_ground_state": ["The learned potential PET-MAD, first guess at the structure, which DFT may not use (12 atoms): 12 s on 4 vCPUs (AMD EPYC).", "r²SCAN single point, 5 runs (12 atoms): from 10 s (196 k-points, light settings) to 23 s (500 k-points) on 4 vCPUs, summing to 78 s.", "r²SCAN relaxation (12 atoms, 196 k-points, 5 steps): 9 s on 16 vCPUs (AMD EPYC).", "r²SCAN single point with band energies (12 atoms, 245 k-points, bands at 150 k-points): 16 s on 16 vCPUs (AMD EPYC).", "r²SCAN single point with density of states (12 atoms, 108 k-points, 864-point k-mesh for the density of states): 11 s on 16 vCPUs (AMD EPYC).", "r²SCAN+SOC single point with density of states (12 atoms, 108 k-points, 864-point k-mesh for the density of states): 29 s on 16 vCPUs (AMD EPYC).", "Together these used 23 vCPU-minutes."]}}